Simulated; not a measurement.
{"formula": "CrPt9In2", "space_group": "P4/mmm", "property": "Bader charges", "method": {"name": "r²SCAN, with Bader's analysis of the density", "program": "our DFT code", "known_error": "In our tests on over 100 crystals, our DFT code's and VASP's mean charges of an element differed by 0.01 e in the median, and by about 0.3 e at most, in perchlorates, where our DFT code's match a calculation with all the electrons."}, "notes": ["Sites are numbered by element in the order of the structure's list, and are given only where an element's atoms differ by 0.05 e or more.", "A Bader charge is not an oxidation state: in a salt it's usually smaller, and in an alloy it also counts how the atoms share the space.", "Our own script averages the atoms' charges, and gives any maximum of the density on a bond between two like atoms of a non-metal or metalloid to those atoms.", "Electrons between the atoms, as in an electride, count as an atom's unless the density has a maximum there.", "The values leave out spin–orbit coupling.", "The remaining notes are on the crystal's structure and ground state.", "r²SCAN puts the magnetic metals Cr, Fe and Co too low in energy beside many of their compounds, so one that has been made can seem unstable, most of all where that element is among its competing phases.", "r²SCAN can give a metal moments that are too large, or that the real one lacks, and can choose the wrong order."], "caution": "The crystal's structure or ground state is in some doubt; see the notes after the results.", "structure": {"cell": {"a": 3.978, "c": 11.916}, "sites": [["Cr", "1a", 0, 0, 0], ["Pt", "1c", 0.5, 0.5, 0], ["Pt", "2e", 0, 0.5, 0.5], ["Pt", "2h", 0.5, 0.5, 0.3291], ["Pt", "4i", 0, 0.5, 0.1578], ["In", "2g", 0, 0, 0.3309]], "relaxed_in": "r²SCAN", "starting_structure": "a calculated one from the Alexandria database"}, "values": {"mean_charges_e": {"Cr": 1.22, "Pt": -0.39, "In": 1.13}, "charges_of_unlike_sites_e": {"Pt1": -0.32, "Pt2": -0.38, "Pt3": -0.41, "Pt4": -0.39}, "mean_basin_volumes_Å3": {"Cr": 9.4, "Pt": 17.1, "In": 12.7}}, "ground_state": {"method": "r²SCAN", "program": "our DFT code", "energy_above_hull_meV_per_atom": 3, "magnetic_order": "antiferromagnetic", "kind_of_order_is_decided_in_this_method": false}, "notes_on_the_results": {"notes": ["The remaining notes are on the crystal's structure and ground state.", "The magnetic order is undecided, since the lowest states are too close to rank with confidence."]}, "run_times": {"this_property": ["Our DFT code, r²SCAN single point with Bader charges (24 atoms, 324 k-points, spin-polarised): 63 s on 16 vCPUs (AMD EPYC)."]}}